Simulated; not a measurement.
{"formula": "BaCu2SiSeS3", "space_group": "P1", "property": "lattice thermal conductivity", "of": {"temperature_K": 300}, "method": {"name": "the phonons' Boltzmann equation with three-phonon, four-phonon and isotope scattering, and wave-like tunnelling between branches, on forces from r²SCAN", "program": "The DFT code, phono3py 4.13 and FourPhonon 1.3, with our own scripts for the force constants", "known_error": "In our test of r²SCAN near 300 K on 7 crystals with such strongly damped phonons, it was typically a factor of 1.4 from the measured value, and mostly too low."}, "notes": ["Se and S are ordered here on sites with like surroundings, over which a real sample may mix them at random. The conductivity is the ordered model's. Scattering by disorder is left out, so the disordered alloy's may be several times lower, above all where it mixes unlike masses.", "The conductivity is a mean over directions, for the perfect lattice as it is at 0 K, whether or not that survives to this temperature.", "The force constants were fitted to the forces in 296 randomly displaced supercells, with Born charges found by perturbation theory with r²SCAN.", "The strongest bonds set the cubic forces' share, which says little of a loosely held atom.", "The carriers' medians are weighted by the heat that each mode carries, and that of the free path needn't be the product of the other two. These medians follow whichever modes still carry the heat, so more scattering can raise them.", "Branches are counted from the lowest at each wavevector.", "The phonons' mesh has 1,331 wavevectors, and a listed mode's share of the heat is that of all its equivalent wavevectors together. The modes nearest Γ also stand for the longer waves that the mesh misses, so their shares, and those of the lowest frequencies, depend on the mesh. The four-phonon rates are sampled at random, so the lifetime and share of a mode that is scattered mostly that way can be far off.", "Tunnelling between branches is in the conductivity, and is left out of the shares of the heat and of the medians.", "An element's sites are numbered in the order in which the structure lists them.", "Wavevectors q are in the reciprocal axes of the conventional cell.", "The remaining notes are on the crystal's structure and ground state.", "r²SCAN puts Cu's and Ag's filled d levels too high, so such a compound's gap is typically 0.6 to 1.1 eV too narrow, and can close."], "caution": "Some of these results are doubtful; see the notes after them.", "structure": {"cell": {"a": 6.054, "b": 6.127, "c": 6.465, "alpha": 62.36, "beta": 80.13, "gamma": 60.09}, "sites": [["Ba", "1a", 0, 0, 0], ["Cu", "1a", 0.2113, 0.6539, 0.5994], ["Cu", "1a", 0.763, 0.4903, 0.3891], ["Si", "1a", 0.4966, 0.017, 0.4874], ["Se", "1a", 0.5123, 0.6314, 0.8092], ["S", "1a", 0.1663, 0.3917, 0.4798], ["S", "1a", 0.4911, 0.9528, 0.1918], ["S", "1a", 0.8251, 0.0584, 0.5011]], "relaxed_in": "r²SCAN", "starting_structure": "a calculated one from the Open Quantum Materials Database"}, "values": {"conductivity_W_per_m_K": 0.73, "conductivity_by_axis_W_per_m_K": {"a": 0.74, "b": 0.94, "c": 0.61}, "principal_conductivities_W_per_m_K": [0.5, 0.73, 0.96], "isotopically_pure_conductivity_W_per_m_K": 0.74, "conductivity_in_100_nm_grains_W_per_m_K": 0.64, "conductivity_by_axis_within_one_100_nm_grain_W_per_m_K": {"a": 0.67, "b": 0.83, "c": 0.52}, "frequency_below_which_heat_is_carried_in_100_nm_grains_cm-1": {"50%": 40, "90%": 121}, "percent_of_heat_by_the_lowest_three_branches_in_100_nm_grains": 67, "lattice_thermal_diffusivity_mm2_per_s": 0.45, "isochoric_heat_capacity_MJ_per_m3_K": 1.63, "heat_carriers": {"median_free_path_nm": 6.4, "median_speed_km_per_s": 1.8, "median_lifetime_ps": 3.4, "percent_of_heat_capacity_that_carries_half_the_heat": 1.2}, "frequency_below_which_heat_is_carried_cm-1": {"50%": 36, "90%": 113}, "percent_of_heat_by_frequency_cm-1": {"0 to 20": 20, "20 to 40": 36, "40 to 60": 21, "60 to 80": 8, "80 to 100": 3, "100 to 120": 4, "120 to 140": 2, "140 to 160": 0, "160 to 180": 1, "180 to 200": 1, "over 200": 5}, "percent_of_heat_by_branch": {"1": 20, "2": 29, "3": 22, "4": 5, "5": 6, "6": 2, "7 to 24": 15}, "modes_that_carry_the_most_heat": [{"branch": 3, "at": "q = (0, 0, 1/11)", "equivalent_wavevectors": 2, "frequency_cm-1": 18, "speed_km_per_s": 3.2, "lifetime_ps": 23, "percent_of_heat": 2.4}, {"branch": 3, "at": "q = (0, 1/11, 0)", "equivalent_wavevectors": 2, "frequency_cm-1": 30, "speed_km_per_s": 4.5, "lifetime_ps": 10, "percent_of_heat": 2.1}, {"branch": 1, "at": "q = (0, 0, 1/11)", "equivalent_wavevectors": 2, "frequency_cm-1": 8, "speed_km_per_s": 1.8, "lifetime_ps": 54, "percent_of_heat": 1.7}, {"branch": 3, "at": "q = (1/11, 1/11, 1/11)", "equivalent_wavevectors": 2, "frequency_cm-1": 29, "speed_km_per_s": 4.3, "lifetime_ps": 9.1, "percent_of_heat": 1.7}, {"branch": 3, "at": "q = (1/11, 1/11, 0)", "equivalent_wavevectors": 2, "frequency_cm-1": 27, "speed_km_per_s": 4.1, "lifetime_ps": 9.0, "percent_of_heat": 1.6}, {"branch": 3, "at": "q = (0, 1/11, 1/11)", "equivalent_wavevectors": 2, "frequency_cm-1": 27, "speed_km_per_s": 4.2, "lifetime_ps": 8.3, "percent_of_heat": 1.6}, {"branch": 2, "at": "q = (0, 1/11, 1/11)", "equivalent_wavevectors": 2, "frequency_cm-1": 14, "speed_km_per_s": 2.4, "lifetime_ps": 24, "percent_of_heat": 1.5}, {"branch": 2, "at": "q = (0, 0, 1/11)", "equivalent_wavevectors": 2, "frequency_cm-1": 11, "speed_km_per_s": 2.0, "lifetime_ps": 35, "percent_of_heat": 1.4}], "heat_capacity_weighted_anharmonic_linewidth_percent_of_frequency": 5.2, "cubic_forces_at_classical_thermal_displacements_percent_of_harmonic": 21, "four_phonon_percent_of_heat_carrying_phonons_scattering": 17, "tunnelling_percent_of_conductivity": 19}, "ground_state": {"method": "r²SCAN", "program": "dft", "energy_above_hull_meV_per_atom": 36, "magnetic_order": "none"}, "notes_on_the_results": {"notes": ["The direction of the lowest principal value lies 8° from the normal to a and b.", "The conductivity would be 19% higher without four-phonon scattering, and 1% lower in the relaxation-time approximation.", "Our own correction for the longest sound waves, which phono3py's mesh samples poorly, gives 10% of the conductivity.", "The grains' walls are taken to scatter every phonon. The conductivity in grains includes 0.14 W/(m K) of tunnelling, which was calculated again with the walls' scattering added to the modes' widths. The values by axis within one grain include tunnelling.", "Tunnelling isn't calculated again for the mean values without four-phonon scattering and with one isotope of each element, but is held at 0.14 W/(m K).", "By the fitted force constants, the lowest optical mode at Γ is 42 cm⁻¹, with 42% of its kinetic energy on Ba, 38% on Cu (20% on Cu1 and 18% on Cu2) and 11% on S; and the lowest mode of the waves that double the cell, at q = (1/2, 1/2, 1/2), is 27 cm⁻¹, with 46% of its kinetic energy on Cu (33% on Cu2 and 13% on Cu1) and 36% on Ba. Under 40 cm⁻¹ the fit can be off by tens of cm⁻¹, and can hide a weak instability. A mode can be low because its atoms are heavy, so these shares needn't show which atom is held most loosely.", "At 300 K its phonons are strongly damped. Heat then also shifts their frequencies, which is left out, and can change the value by a third or more.", "A separate calculation of its harmonic spectrum, by frozen waves, found no imaginary mode at its own wavevectors.", "The remaining notes are on the crystal's structure and ground state.", "The crystal's relaxation moved far from the starting structure."]}, "run_times": {"this_property": ["Drawing of randomly displaced supercells: 2 s on 4 vCPUs (AMD EPYC).", "r²SCAN single point, 152 runs: from 6 s to 21 s (both of those: 32 atoms, 12 k-points) on 16 vCPUs, summing to 27 min.", "r²SCAN single point, 148 runs: from 13 s (24 atoms, 9 k-points) to 35 s (32 atoms, 9 k-points) on 4 vCPUs (AMD EPYC), summing to 54 min.", "r²SCAN DFPT permittivity and Born charges with their ground state (8 atoms, 100 k-points, further k-points of its own for the field's response): 25 s on 16 vCPUs (AMD EPYC).", "phono3py and FourPhonon, phonon Boltzmann transport with three-phonon scattering and randomly sampled four-phonon processes, after a fit of force constants to given forces (8 atoms, 1,331 three-phonon q-points): 12 min on 16 vCPUs (Intel Xeon).", "Together these used 14 vCPU-hours."]}}